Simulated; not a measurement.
{"formula": "Si", "space_group": "Fd-3m", "property": "point defect", "of": {"defect": "interstitial H"}, "method": {"name": "HSE06 supercell at one k-point, with the atoms relaxed from where r²SCAN left them after a search in PBEsol, and corrected for its size, with r²SCAN's changes of energy in a larger supercell of 128 atoms", "program": "VASP 6.6.1, with our DFT code for the band gap and the permittivities, our DFT code for the step to the valence-band top, and pydefect 0.10.1 for the correction", "known_error": "Hydrogen's levels were 0.09 eV from measured ones on average in eight semiconductors; those tests had no larger supercell and no relaxation in the hybrid. Any check of this hybrid's levels against measurement, here or in the notes, used r²SCAN's step from the supercell's highest filled level to the valence-band top. None was repeated with the hybrid's own step, which is used here. That step is calculated in our DFT code, and is taken to be the same in VASP."}, "notes": ["Charges from +1 to −1 were calculated, in a supercell of 54 atoms whose images lie 11.5 Å apart. There, at one mean-value k-point, away from Γ, VASP relaxed ten defect structures with PBEsol, and then, with r²SCAN, the best at each charge that the defect held. A relaxation stops, often at its first step in the second functional, once it is predicted to gain under 4 meV more in the first or 8 meV in the second, and that gain is counted. One that runs out of steps may have up to 50 meV left. The size correction (after Kumagai and Oba) uses a static permittivity of 11.7.", "Only the nearest neighbours are listed, so longer bonds may be left out."], "structure": {"origin_choice": 2, "cell": {"a": 5.444}, "sites": [["Si", "8a", 0.125, 0.125, 0.125]], "relaxed_in": "r²SCAN", "starting_structure": "a measured one from the Crystallography Open Database"}, "values": {"host_band_gap_eV": 1.15, "stable_charges": [1, -1], "transition_levels": [{"charges": "+1/-1", "above_valence_band_eV": 0.81, "below_conduction_band_eV": 0.34}]}, "ground_state": {"method": "r²SCAN", "program": "our DFT code", "energy_above_hull_meV_per_atom": 0, "magnetic_order": "none"}, "notes_on_the_results": {"notes": ["VASP then relaxed the perfect cell and three of the defect's structures in HSE06, on the same lattice. The perfect cell's atoms hardly moved. The valence-band top is the perfect cell's highest level, moved by HSE06's own step from its k-point to the true top, and the gap of 1.1 eV is HSE06's by our DFT code. The step from the perfect cell's highest filled level to the valence-band top is 0.23 eV, by two HSE06 runs in our DFT code on r²SCAN's structures: the perfect supercell at its one k-point, and the crystal's own cell on a k-mesh. Having only one k-point shifts that level, usually downwards through the exact exchange, and counting the step from it cancels that error.", "With r²SCAN, VASP also relaxed the states that are stable or nearly so in a larger supercell, of 128 atoms whose images lie 15.4 Å apart, and corrected them likewise. That changed their energies by 0.00 eV at +1, +0.01 eV at 0 and 0.00 eV at −1. HSE06 wasn't run in that cell, and its energies at those charges are given the same changes.", "As the Fermi level rises through the gap, the defect's charge goes from +1 to −1. (+1/−1) lies 0.81 eV above the valence-band top and 0.34 eV below the conduction-band bottom. It takes more than one electron at once (negative U), and there the charge 0 lies 0.11 eV higher.", "Counting from the valence-band top, the study from r²SCAN's energies, in the same gap, has (+1/−1) at 0.84 eV.", "At a charge of +1, it has 2 Si at 1.59 Å. At a charge of −1, it has 1 Si at 1.72 Å.", "The defect's own relaxation in HSE06 gained 0.01 eV at +1, 0.00 eV at 0 and 0.01 eV at −1.", "From H₂ gas at 1000 K and 1 bar, whatever else that would form, H⁺ costs 1.55 eV with the Fermi level at the valence-band top.", "The following capture's numbers are only for information, and aren't settled, since one of its two states isn't counted as stable. At a charge of −1 the defect can capture a hole from the valence-band top, which frees 0.70 eV. The atoms then rearrange, by 4.7 amu^½ Å in mass-weighted distance, and give 0.37 eV to phonons, so the emission peaks at 0.33 eV. An atom moves by 1.5 Å or more, so that distance is too long if a like site lies nearer. By the forces that set off that motion, the phonons' mean energy is 35 meV, and so the Huang–Rhys factor is 10. That makes the band 0.27 eV wide at half its height in the cold, and 0.35 eV at 300 K. The two states' parabolas cross 0.08 eV up, which is the classical barrier to capture without light. Any error in HSE06's gap passes into these energies. This capture is at the level (0/−1), 0.70 eV above the valence-band top and 0.44 eV below the conduction-band bottom. That isn't among the levels above, since the state at a charge of 0 misses being stable by 0.11 eV where it comes nearest. In that state, with one unpaired electron and 70% of the atoms' spin on two Si, it has 2 Si at 1.61 Å.", "The remaining notes are on the crystal's structure and ground state.", "At its size, the gap in r²SCAN is typically 20 to 40% too narrow, by our tests, and can be under half the real one."]}, "run_times": {"this_property": ["Our DFT code, r²SCAN single point (2 atoms, 6×6×6 k-mesh): 5 s on 4 vCPUs (Intel Xeon).", "Our DFT code, HSE06 single point with band energies (2 atoms, 7×7×7 k-mesh, bands at 3 k-points): 4 s on 16 vCPUs (Intel Xeon).", "Our DFT code, r²SCAN single point with band energies (2 atoms, 432 k-points, bands at 4 k-points): 5 s on 4 vCPUs (Intel Xeon).", "Our DFT code, r²SCAN DFPT Γ-point phonons, permittivity and Born charges with their ground state (2 atoms, 7×7×7 k-mesh, 12×12×12 k-mesh for the density and further k-points of its own for the field's response): 14 s on 4 vCPUs (Intel Xeon).", "pydefect, finite-size charge corrections, 15 runs: 2 to 3 s each on 4 vCPUs, summing to 36 s.", "Our DFT code, HSE06 single point of the perfect supercell for the step to the valence-band top (54 atoms, 1 k-point): 16 s on 16 vCPUs (Intel Xeon).", "Our DFT code, HSE06 single point with band edges for the step to the valence-band top (2 atoms, 576 k-points): 12 s on 16 vCPUs (Intel Xeon).", "Its runs, timed or not, include those on the perfect crystal, and the semilocal search for the defect's structures."]}}